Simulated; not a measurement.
{"formula": "MgCdTe2", "space_group": "P-4m2", "property": "lattice thermal conductivity", "of": {"temperature_K": 300}, "method": {"name": "the phonons' Boltzmann equation with three-phonon, four-phonon and isotope scattering, and wave-like tunnelling between branches, on forces from r²SCAN+rVV10", "program": "The DFT code, phono3py 4.13 and FourPhonon 1.3, with our own scripts for the force constants", "known_error": "In our test of r²SCAN near 300 K on 44 crystals that are bonded in three dimensions, it lay typically 13% above single crystals' measured values and 50% above polycrystals', and one in ten was off by a factor of 2."}, "notes": ["Mg and Cd are ordered here on sites with like surroundings, over which a real sample may mix them at random. The conductivity is the ordered model's. Scattering by disorder is left out, so the disordered alloy's may be several times lower, above all where it mixes unlike masses.", "The conductivity is a mean over directions, for the perfect lattice as it is at 0 K, whether or not that survives to this temperature.", "The force constants were fitted to the forces in 128 randomly displaced supercells, with Born charges found by perturbation theory with r²SCAN.", "The strongest bonds set the cubic forces' share, which says little of a loosely held atom.", "The carriers' medians are weighted by the heat that each mode carries, and that of the free path needn't be the product of the other two. These medians follow whichever modes still carry the heat, so more scattering can raise them.", "Branches are counted from the lowest at each wavevector.", "The phonons' mesh has 3,757 wavevectors, and a listed mode's share of the heat is that of all its equivalent wavevectors together. The modes nearest Γ also stand for the longer waves that the mesh misses, so their shares, and those of the lowest frequencies, depend on the mesh. The four-phonon rates are sampled at random, so the lifetime and share of a mode that is scattered mostly that way can be far off.", "Tunnelling between branches is in the conductivity, and is left out of the shares of the heat and of the medians.", "The grains' walls are taken to scatter every phonon. The values by axis within one grain have the bulk crystal's tunnelling.", "Wavevectors q are in the reciprocal axes of the conventional cell.", "The values leave out spin–orbit coupling.", "The remaining notes are on the crystal's structure and ground state.", "The gap in r²SCAN+rVV10 is typically 20 to 30% too narrow, by our tests.", "With spin–orbit coupling a gap in r²SCAN+rVV10 is usually too narrow, so it needn't be nearer the real one than the gap without."], "caution": "Some of these results are doubtful; see the notes after them.", "structure": {"cell": {"a": 4.589, "c": 6.454}, "sites": [["Mg", "1a", 0, 0, 0], ["Cd", "1c", 0.5, 0.5, 0.5], ["Te", "2g", 0, 0.5, 0.2445]], "relaxed_in": "r²SCAN+rVV10", "starting_structure": "a calculated one from the Materials Project"}, "values": {"conductivity_W_per_m_K": 5.3, "conductivity_by_axis_W_per_m_K": {"a": 5.5, "b": 5.5, "c": 4.8}, "isotopically_pure_conductivity_W_per_m_K": 5.4, "conductivity_in_100_nm_grains_W_per_m_K": 2.7, "conductivity_by_axis_within_one_100_nm_grain_W_per_m_K": {"a": 2.9, "b": 2.9, "c": 2.3}, "frequency_below_which_heat_is_carried_in_100_nm_grains_cm-1": {"50%": 37, "90%": 82}, "percent_of_heat_by_the_lowest_three_branches_in_100_nm_grains": 67, "lattice_thermal_diffusivity_mm2_per_s": 4.5, "isochoric_heat_capacity_MJ_per_m3_K": 1.17, "heat_carriers": {"median_free_path_nm": 110, "median_speed_km_per_s": 1.7, "median_lifetime_ps": 62, "percent_of_heat_capacity_that_carries_half_the_heat": 1.2}, "frequency_below_which_heat_is_carried_cm-1": {"50%": 26, "90%": 62}, "percent_of_heat_by_frequency_cm-1": {"0 to 10": 10, "10 to 20": 22, "20 to 30": 26, "30 to 40": 17, "40 to 50": 9, "50 to 60": 6, "60 to 70": 4, "70 to 80": 2, "80 to 90": 2, "over 90": 4}, "percent_of_heat_by_branch": {"1": 26, "2": 33, "3": 23, "4": 8, "5": 9, "6": 1, "7 to 12": 1}, "modes_that_carry_the_most_heat": [{"branch": 3, "at": "q = (1/17, 0, 0)", "equivalent_wavevectors": 4, "frequency_cm-1": 15, "speed_km_per_s": 3.5, "lifetime_ps": 310, "percent_of_heat": 4.6}, {"branch": 3, "at": "q = (1/17, 0, 1/13)", "equivalent_wavevectors": 8, "frequency_cm-1": 22, "speed_km_per_s": 3.6, "lifetime_ps": 120, "percent_of_heat": 3.2}, {"branch": 2, "at": "q = (1/17, 0, 0)", "equivalent_wavevectors": 4, "frequency_cm-1": 9, "speed_km_per_s": 2.0, "lifetime_ps": 410, "percent_of_heat": 2.0}, {"branch": 3, "at": "q = (1/17, 1/17, 1/13)", "equivalent_wavevectors": 8, "frequency_cm-1": 25, "speed_km_per_s": 3.2, "lifetime_ps": 95, "percent_of_heat": 1.8}, {"branch": 3, "at": "q = (1/17, 1/17, 0)", "equivalent_wavevectors": 4, "frequency_cm-1": 20, "speed_km_per_s": 3.2, "lifetime_ps": 160, "percent_of_heat": 1.7}, {"branch": 2, "at": "q = (2/17, 1/17, 1/13)", "equivalent_wavevectors": 16, "frequency_cm-1": 18, "speed_km_per_s": 2.0, "lifetime_ps": 130, "percent_of_heat": 1.6}, {"branch": 2, "at": "q = (1/17, 0, 1/13)", "equivalent_wavevectors": 8, "frequency_cm-1": 9, "speed_km_per_s": 1.6, "lifetime_ps": 290, "percent_of_heat": 1.5}, {"branch": 2, "at": "q = (1/17, 1/17, 0)", "equivalent_wavevectors": 4, "frequency_cm-1": 11, "speed_km_per_s": 1.8, "lifetime_ps": 460, "percent_of_heat": 1.5}], "heat_capacity_weighted_anharmonic_linewidth_percent_of_frequency": 1.3, "cubic_forces_at_classical_thermal_displacements_percent_of_harmonic": 23, "four_phonon_percent_of_heat_carrying_phonons_scattering": 24, "tunnelling_percent_of_conductivity": 1}, "ground_state": {"method": "r²SCAN+rVV10", "program": "dft", "energy_above_hull_meV_per_atom": 3, "magnetic_order": "none"}, "notes_on_the_results": {"notes": ["The conductivity would be 36% higher without four-phonon scattering, and 2% lower in the relaxation-time approximation.", "Our own correction for the longest sound waves, which phono3py's mesh samples poorly, gives 10% of the conductivity.", "By the fitted force constants, the lowest optical mode at Γ is 43 cm⁻¹, moving the atoms mostly perpendicular to c, with 63% of its kinetic energy on Te, 26% on Cd and 11% on Mg; and the lowest mode of the waves that double the cell, at R, is 28 cm⁻¹, moving the atoms mostly perpendicular to c, with 53% of its kinetic energy on Cd and 47% on Te. Under 40 cm⁻¹ the fit can be off by tens of cm⁻¹, and can hide a weak instability.", "A separate calculation of its harmonic spectrum, by frozen waves, found no imaginary mode at its own wavevectors."]}, "run_times": {"this_property": ["Drawing of randomly displaced supercells: 1 s on 4 vCPUs (AMD EPYC).", "r²SCAN+rVV10 single point, 66 runs: from 7 s (28 atoms, 8 k-points) to 24 s (28 atoms, 16 k-points) on 16 vCPUs, summing to 13 min.", "r²SCAN+rVV10 single point, 66 runs: from 8 s (16 atoms, 2×2×2 k-mesh) to 33 s (24 atoms, 2×2×2 k-mesh) on 4 vCPUs, summing to 22 min.", "r²SCAN DFPT permittivity and Born charges with their ground state (4 atoms, 108 k-points, further k-points of its own for the field's response): 43 s on 4 vCPUs (Intel Xeon 6975P-C).", "phono3py and FourPhonon, phonon Boltzmann transport with three-phonon scattering and randomly sampled four-phonon processes, after a fit of force constants to given forces (4 atoms, 3,757 three-phonon q-points): 2.4 min on 16 vCPUs (Intel Xeon).", "Together these used 5.7 vCPU-hours."]}}